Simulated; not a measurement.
{"formula": "ZnGaAl2", "space_group": "P4/mmm", "property": "relaxed structure and formation energy", "method": {"name": "r²SCAN", "program": "dft", "known_error": "On alloys and other crystals with few anions or none in our tests, it missed measured formation enthalpies by 0.05 eV per atom and volumes by 1.5% on average. Its competing phases and elements may have used any of our builds. Put on one zero, their energies agreed within 0.13 meV per atom in nine of ten, but about one magnetic run in fifty ended in another state."}, "notes": ["A learned potential took the relaxation's first steps, and DFT finished it. No distortion of lower symmetry was looked for, except any that an order of spins or orbitals brings, so the crystal may be unstable against one.", "The hull is built from a list of measured and predicted phases of these elements, in the same method. Most of those were relaxed by a learned potential and then loosely by DFT, which in a few left the potential's cell as it was.", "The states at the Fermi level are averaged over about 0.1 eV.", "The formation energy is relative to hcp Zn, α-Ga and fcc Al.", "Our list of phases has no other structure of this formula, so none was compared."], "values": {"formation_energy_eV_per_atom": 0.071, "energy_above_hull_meV_per_atom": 71, "cohesive_energy_eV_per_atom": 2.8, "band_gap_eV": 0.0, "states_at_fermi_level_per_eV_per_atom": 0.34, "unenhanced_sommerfeld_coefficient_mJ_per_K2_per_mol_of_atoms": 0.8, "density_g_per_cm3": 4.95, "volume_Å3_per_atom": 15.85, "magnetic_order": "none", "dimensions_of_bonding": 3, "is_polar": false, "nearest_neighbours_Å": {"Zn–Al": 2.76, "Ga–Al": 2.85}, "neighbours": {"Zn": "8 Al at 2.76 Å and 4 Zn at 2.86 Å [cuboctahedron]", "Ga": "8 Al at 2.85 Å and 4 Ga at 2.86 Å [cuboctahedron]", "Al": "4 Zn at 2.76 Å, 4 Ga at 2.85 Å and 4 Al at 2.86 Å [cuboctahedron]"}, "shortest_distances_of_other_pairs_Å": {"Zn–Ga": 3.89}, "lowest_mixture_of_other_formulas": [{"formula": "Al", "share_of_atoms": 0.5}, {"formula": "Ga", "share_of_atoms": 0.25}, {"formula": "Zn", "share_of_atoms": 0.25}], "energy_above_that_mixture_meV_per_atom": 71}, "structure": {"cell": {"a": 2.856, "c": 7.772}, "sites": [["Zn", "1a", 0, 0, 0], ["Ga", "1b", 0, 0, 0.5], ["Al", "2h", 0.5, 0.5, 0.2412]], "relaxed_in": "r²SCAN", "before_relaxation": {"source": "a calculated one from the Alexandria database", "space_group": "P4/mmm", "cell": {"a": 2.823, "c": 8.39}, "sites": [["Zn", "1a", 0, 0, 0], ["Ga", "1b", 0, 0, 0.5], ["Al", "2h", 0.5, 0.5, 0.2357]]}}, "notes_on_the_results": {"notes": ["No moments survive from a start with parallel spins."]}, "run_times": {"relaxation_and_ground_state": ["The learned potential PET-MAD, first guess at the structure, which DFT may not use (4 atoms): 10 s on 4 vCPUs (AMD EPYC).", "r²SCAN single point, 3 runs (4 atoms): from 5 s (486 k-points, light settings) to 8 s (486 k-points, spin-polarised, light settings) on 4 vCPUs (AMD EPYC), summing to 19 s.", "r²SCAN relaxation (4 atoms, 588 k-points, 8 steps): 13 s on 4 vCPUs (AMD EPYC).", "r²SCAN relaxation (4 atoms, 3,380 k-points, 7 steps): 11 s on 16 vCPUs (AMD EPYC).", "r²SCAN single point with band energies (4 atoms, 726 k-points, bands at 288 k-points): 8 s on 4 vCPUs (AMD EPYC).", "Together these used 6.3 vCPU-minutes."]}}